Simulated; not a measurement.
{"material": "amorphous SiO₂/largely crystalline HfO₂ with an oxide layer of 50% Mo and 50% Ti", "family": "dipole layers between amorphous silica and largely crystalline hafnia", "design": {"dopant": "Mo", "codopant": "Ti", "share": 50}, "added_cations_1e14_per_cm2": {"Mo": 3.63, "Ti": 3.63}, "method": "Learned potentials made this structure. NEP89 quenched the two films, and PET-MAD relaxed them, and then, with every mass set to 25 u, melted the middle of the stack at 5000 K, held it at 3200 K for 4.5 ps, cooled it to 1400 K in 9 ps and then to 100 K, and relaxed it. r²SCAN at 500 eV (PAW, Γ point, dipole correction) then relaxed it for up to 12 steps, towards 0.12 eV/Å. Atoms tagged 0 stayed where the potentials put them, and those tagged 2 moved as one body. The undoped stacks' and crystalline oxides' values were calculated beforehand in the DFT code, with the same PAW files. A threshold shift is the vacuum step of a blank, which is the same stack with a layer of HfO₂, less this stack's.", "check_against_measurements": "This method missed its check: for six elements, differences between mean shifts were 0.32 V off, where 0.25 was allowed and predicting no change gives 0.44. That supports a large change's direction, and not its size. The other quantities are unchecked. No measured shift was compared for Mo. Measured with Ti alone, in other stacks: about +0.25 V for 1 nm of its oxide (Maeng et al., Applied Physics Letters 96, 082905, 2010).", "limits": "There is no silicon channel, gate metal or fixed charge, and the layer was put at the interface by hand. The potentials have no explicit long-range electrostatics. PET-MAD's energies favour large dipoles more than r²SCAN's do, so it probably exaggerates differences between layers. The slab's free faces can set its gap. The melt's height is fixed by an assumed volume for each oxide, which the added thickness mostly repeats.", "note": "This is one small glass. Its step scatters from glass to glass by 0.6 to 1.2 V, depending on the layer, so only the mean of many is a prediction. A state's shares are as the DFT code divides it among the atoms, and another division would give other shares.", "zero_of_the_shifts": "The blank only adds HfO₂ to HfO₂, which should shift nothing, yet its vacuum step lies 0.26 ± 0.05 V from that of the stack with no layer, for an unknown cause. So the zero of these shifts is unsure by about that much, and those from the blank were mostly more negative than the measured ones.", "threshold_shift_of_all_cells_V": {"mean": -0.268, "standard_error": 0.067, "cells": 127, "mean_from_the_stack_with_no_layer": -0.002}, "r2SCAN": {"vacuum_step_hafnia_less_silica_eV": -1.578, "slab_gap_eV": 2.36, "highest_filled_state_shares": {"O": 0.95, "Si": 0.0, "Hf": 0.04, "Ti": 0.01, "Mo": 0.01}, "lowest_empty_state_shares": {"O": 0.37, "Si": 0.0, "Hf": 0.02, "Ti": 0.07, "Mo": 0.54}, "threshold_shift_V": 0.195, "largest_force_left_eV_per_angstrom": 0.087, "dopants": {"Mo": {"effective_coordination_number": 4.33, "oxygen_bond_angstrom": 1.824, "share_of_its_oxygens_on_Si": 0.1, "share_of_its_oxygens_on_Hf": 0.65}, "Ti": {"effective_coordination_number": 4.1, "oxygen_bond_angstrom": 1.833, "share_of_its_oxygens_on_Si": 0.35, "share_of_its_oxygens_on_Hf": 0.47}}, "Si_O_Si_bridges": 44, "oxygens_on_one_Si": 8, "O_O_bonds": 0}, "structure_from_the_learned_potentials": {"cell_angstrom": [10.5, 10.5, 30.0], "elements": "O O O O O O O O Si O Si O O O Si O Si O O Si O Si O O Si Si Si O O O Si O O O Si O Si O O O Si O O O O O O O O Si Si Si Si O Si O O O O Si O O Si O Si O Si O O O Si Si Hf O O Hf Hf O O O O Hf O O O O O Hf O Hf O O O O Hf O O Hf O Hf O Hf O O O O O O Hf O O O O Hf Hf Hf O Hf O O Hf O O O Hf O Hf O O O Hf Hf O O Hf O Hf O O O Hf O Hf O O O O O Ti O O O O Ti O O Ti Mo O Mo O O O Mo Mo O O O Ti O O O", "tags": "0010101011011011001010000001111001010101011010001010001011110011101010112121222212122121111211212112121222112222121121221121221221221121111212111111111111111111111111111111", "positions_angstrom": [[5.346, 7.885, 5.62], [6.791, 5.822, 6.02], [8.09, 9.736, 10.374], [0.037, 2.566, 6.836], [6.497, 7.825, 9.86], [3.437, 4.273, 8.254], [8.955, 7.22, 10.724], [1.665, 0.792, 5.867], [4.937, 0.008, 13.474], [5.869, 0.641, 10.228], [1.586, 2.216, 6.63], [7.624, 4.524, 10.327], [2.372, 9.85, 11.75], [2.336, 8.826, 7.366], [7.407, 0.534, 9.68], [1.848, 3.946, 9.988], [7.77, 0.373, 6.468], [4.191, 5.452, 5.996], [7.274, 8.075, 12.439], [1.474, 7.513, 7.842], [6.198, 2.862, 11.606], [8.383, 5.905, 6.29], [7.542, 0.557, 8.064], [5.347, 9.317, 7.816], [9.937, 8.491, 6.08], [5.214, 8.133, 8.931], [2.143, 9.734, 6.005], [4.374, 6.574, 14.572], [4.512, 6.326, 19.598], [4.012, 8.528, 9.968], [0.929, 10.0, 12.517], [5.153, 6.782, 8.015], [8.458, 3.424, 8.155], [1.565, 5.955, 14.397], [2.932, 2.97, 9.07], [4.419, 1.216, 12.489], [5.375, 6.476, 6.418], [8.96, 1.206, 14.047], [8.534, 5.994, 7.915], [4.77, 9.202, 12.503], [9.028, 3.075, 6.657], [8.893, 3.103, 12.25], [10.07, 4.896, 9.494], [8.937, 9.77, 6.169], [7.602, 0.788, 16.235], [9.098, 7.178, 5.543], [3.725, 9.862, 5.564], [1.899, 6.135, 7.063], [8.179, 1.834, 10.223], [8.52, 4.809, 9.025], [7.775, 0.347, 14.662], [2.922, 4.879, 6.824], [5.168, 9.394, 6.187], [10.449, 7.977, 7.534], [9.895, 2.111, 13.086], [0.84, 8.941, 5.301], [6.545, 0.261, 13.653], [0.3, 1.006, 12.259], [0.129, 8.749, 11.845], [0.999, 5.36, 10.031], [6.382, 10.398, 5.754], [2.355, 1.893, 8.016], [3.562, 8.75, 11.531], [3.957, 2.339, 10.111], [7.724, 3.091, 11.131], [8.192, 1.866, 5.96], [5.086, 1.776, 11.132], [2.261, 3.598, 6.032], [1.519, 6.812, 9.336], [8.988, 4.465, 5.805], [10.158, 7.197, 11.839], [7.685, 8.239, 10.861], [3.944, 2.47, 24.274], [1.433, 0.734, 20.921], [2.655, 4.223, 24.644], [8.134, 5.845, 17.015], [1.278, 4.222, 23.174], [0.156, 9.472, 22.878], [7.936, 5.965, 22.684], [7.931, 9.467, 22.683], [7.376, 7.755, 17.417], [3.941, 9.47, 24.275], [6.719, 4.323, 21.024], [5.409, 5.971, 22.876], [5.095, 7.72, 24.695], [2.24, 9.198, 16.544], [2.682, 9.47, 22.692], [8.381, 9.456, 17.216], [9.176, 4.122, 20.266], [5.232, 4.273, 19.395], [6.793, 0.69, 21.05], [7.9, 7.719, 24.636], [5.362, 0.995, 17.318], [6.945, 9.855, 18.835], [1.278, 7.723, 23.176], [1.848, 7.671, 21.008], [2.65, 0.72, 24.646], [2.925, 9.606, 20.521], [8.246, 9.285, 14.979], [3.946, 5.97, 24.272], [9.234, 1.01, 20.063], [6.53, 4.222, 23.169], [4.136, 2.411, 19.138], [10.341, 7.723, 24.699], [5.097, 4.221, 24.697], [2.652, 7.723, 24.648], [7.105, 7.763, 20.706], [1.498, 4.185, 21.086], [9.189, 9.47, 24.267], [2.686, 5.974, 22.691], [0.159, 2.472, 22.878], [5.405, 9.472, 22.879], [6.853, 5.659, 18.794], [9.191, 2.471, 24.268], [5.274, 0.675, 19.427], [2.737, 2.53, 20.618], [5.092, 0.721, 24.699], [8.029, 9.616, 20.548], [7.899, 0.723, 24.632], [10.339, 0.721, 24.696], [2.715, 5.725, 20.517], [4.8, 9.023, 20.144], [7.902, 4.223, 24.645], [4.271, 10.321, 14.915], [6.522, 0.722, 23.167], [7.933, 2.479, 22.684], [0.404, 0.586, 19.039], [0.162, 5.973, 22.883], [10.344, 4.22, 24.698], [6.605, 2.516, 19.117], [1.276, 0.722, 23.174], [9.191, 5.969, 24.27], [7.459, 3.835, 16.858], [9.752, 7.416, 20.993], [6.525, 7.722, 23.166], [3.983, 0.833, 21.038], [5.779, 7.76, 18.883], [4.787, 3.67, 17.178], [1.854, 3.976, 16.317], [2.684, 2.468, 22.692], [8.186, 5.828, 20.463], [5.406, 2.472, 22.879], [8.001, 2.601, 20.556], [9.571, 6.902, 13.34], [1.241, 9.202, 19.21], [0.698, 5.976, 11.537], [1.336, 6.383, 18.959], [7.48, 6.407, 15.166], [8.058, 7.607, 14.023], [2.994, 4.484, 18.793], [9.372, 9.164, 19.057], [10.293, 0.251, 17.096], [0.261, 3.144, 13.987], [0.639, 9.467, 15.934], [3.619, 4.546, 12.914], [0.885, 9.766, 14.125], [0.577, 4.577, 15.085], [2.859, 3.092, 17.501], [1.536, 2.283, 18.75], [6.244, 2.498, 16.606], [3.018, 1.582, 16.659], [3.083, 7.289, 12.06], [9.8, 5.142, 16.13], [3.181, 6.078, 13.483], [0.206, 7.612, 19.488], [9.986, 8.227, 16.58], [4.828, 8.622, 17.339], [5.913, 2.548, 14.97], [3.884, 10.029, 16.776], [9.301, 6.495, 18.752], [4.07, 4.152, 21.036], [3.39, 10.454, 18.66]]}, "structure_after_r2SCAN": {"cell_angstrom": [10.5, 10.5, 30.0], "elements": "O O O O O O O O Si O Si O O O Si O Si O O Si O Si O O Si Si Si O O O Si O O O Si O Si O O O Si O O O O O O O O Si Si Si Si O Si O O O O Si O O Si O Si O Si O O O Si Si Hf O O Hf Hf O O O O Hf O O O O O Hf O Hf O O O O Hf O O Hf O Hf O Hf O O O O O O Hf O O O O Hf Hf Hf O Hf O O Hf O O O Hf O Hf O O O Hf Hf O O Hf O Hf O O O Hf O Hf O O O O O Ti O O O O Ti O O Ti Mo O Mo O O O Mo Mo O O O Ti O O O", "tags": "0010101011011011001010000001111001010101011010001010001011110011101010112121222212122121111211212112121222112222121121221121221221221121111212111111111111111111111111111111", "positions_angstrom": [[5.346, 7.885, 5.62], [6.791, 5.822, 6.02], [8.105, 9.736, 10.379], [0.037, 2.566, 6.836], [6.497, 7.836, 9.848], [3.437, 4.273, 8.254], [8.975, 7.21, 10.66], [1.665, 0.792, 5.867], [5.018, -0.037, 13.343], [5.886, 0.645, 10.21], [1.586, 2.216, 6.63], [7.625, 4.535, 10.326], [2.421, 9.891, 11.629], [2.336, 8.826, 7.366], [7.425, 0.534, 9.674], [1.846, 3.924, 9.982], [7.77, 0.373, 6.468], [4.191, 5.452, 5.996], [7.291, 8.014, 12.39], [1.474, 7.513, 7.842], [6.216, 2.862, 11.591], [8.383, 5.905, 6.29], [7.542, 0.557, 8.064], [5.347, 9.317, 7.816], [9.937, 8.491, 6.08], [5.214, 8.133, 8.931], [2.143, 9.734, 6.005], [4.485, 6.493, 14.426], [4.589, 6.153, 19.359], [3.975, 8.494, 9.902], [0.961, 10.012, 12.351], [5.153, 6.782, 8.015], [8.458, 3.424, 8.155], [1.654, 5.896, 14.317], [2.932, 2.97, 9.07], [4.444, 1.203, 12.451], [5.375, 6.476, 6.418], [9.052, 1.127, 13.894], [8.534, 5.994, 7.915], [4.834, 9.182, 12.35], [9.028, 3.075, 6.657], [8.92, 3.118, 12.221], [10.074, 4.873, 9.481], [8.937, 9.77, 6.169], [7.697, 0.73, 16.069], [9.098, 7.178, 5.543], [3.725, 9.862, 5.564], [1.899, 6.135, 7.063], [8.196, 1.833, 10.218], [8.52, 4.809, 9.025], [7.862, 0.276, 14.496], [2.922, 4.879, 6.824], [5.168, 9.394, 6.187], [10.449, 7.977, 7.534], [9.954, 2.08, 12.948], [0.84, 8.941, 5.301], [6.628, 0.218, 13.493], [0.322, 1.002, 12.059], [0.187, 8.748, 11.682], [1.005, 5.34, 10.005], [6.382, 10.398, 5.754], [2.355, 1.893, 8.016], [3.568, 8.752, 11.454], [3.978, 2.351, 10.093], [7.738, 3.096, 11.114], [8.192, 1.866, 5.96], [5.105, 1.784, 11.101], [2.261, 3.598, 6.032], [1.514, 6.804, 9.332], [8.988, 4.465, 5.805], [10.201, 7.206, 11.75], [7.706, 8.226, 10.823], [4.044, 2.314, 24.051], [1.527, 0.581, 20.709], [2.755, 4.067, 24.421], [8.24, 5.691, 16.838], [1.379, 4.066, 22.951], [0.257, 9.316, 22.655], [8.036, 5.809, 22.461], [8.031, 9.311, 22.46], [7.47, 7.611, 17.231], [4.041, 9.314, 24.052], [6.813, 4.163, 20.806], [5.51, 5.815, 22.654], [5.195, 7.564, 24.472], [2.314, 9.027, 16.328], [2.783, 9.314, 22.469], [8.461, 9.319, 17.035], [9.264, 3.97, 20.06], [5.327, 4.121, 19.196], [6.896, 0.533, 20.837], [8.001, 7.563, 24.413], [5.444, 0.851, 17.126], [7.047, 9.712, 18.633], [1.378, 7.567, 22.953], [1.911, 7.512, 20.792], [2.75, 0.564, 24.423], [3.018, 9.455, 20.315], [8.284, 9.216, 14.839], [4.047, 5.814, 24.049], [9.325, 0.86, 19.829], [6.63, 4.065, 22.946], [4.236, 2.257, 18.939], [10.441, 7.567, 24.476], [5.197, 4.064, 24.474], [2.753, 7.567, 24.425], [7.18, 7.608, 20.484], [1.585, 4.039, 20.867], [9.289, 9.314, 24.044], [2.786, 5.818, 22.468], [0.259, 2.316, 22.655], [5.505, 9.316, 22.656], [6.946, 5.506, 18.594], [9.291, 2.315, 24.045], [5.369, 0.518, 19.223], [2.822, 2.388, 20.392], [5.193, 0.565, 24.476], [8.135, 9.448, 20.334], [8.0, 0.567, 24.409], [10.44, 0.565, 24.473], [2.797, 5.571, 20.284], [4.882, 8.868, 19.918], [8.002, 4.067, 24.422], [4.378, 10.201, 14.775], [6.622, 0.566, 22.944], [8.033, 2.323, 22.461], [0.511, 0.447, 18.828], [0.262, 5.817, 22.66], [10.444, 4.063, 24.475], [6.71, 2.358, 18.89], [1.376, 0.566, 22.951], [9.291, 5.813, 24.047], [7.554, 3.688, 16.679], [9.835, 7.301, 20.804], [6.625, 7.566, 22.943], [4.077, 0.677, 20.832], [5.864, 7.597, 18.666], [4.876, 3.531, 17.002], [2.003, 3.848, 16.13], [2.785, 2.312, 22.469], [8.292, 5.679, 20.254], [5.507, 2.316, 22.656], [8.096, 2.442, 20.336], [9.656, 6.95, 13.27], [1.343, 9.067, 19.002], [0.712, 5.952, 11.508], [1.466, 6.301, 18.698], [7.573, 6.219, 15.01], [8.096, 7.515, 13.94], [3.029, 4.305, 18.62], [9.477, 9.002, 18.848], [10.374, 0.103, 16.897], [0.384, 3.058, 13.84], [0.703, 9.336, 15.734], [3.66, 4.538, 12.712], [0.933, 9.774, 13.952], [0.708, 4.472, 14.955], [3.0, 2.933, 17.293], [1.638, 2.116, 18.53], [6.362, 2.341, 16.424], [3.077, 1.421, 16.444], [3.047, 7.329, 12.032], [9.92, 4.98, 16.006], [3.249, 6.043, 13.367], [0.311, 7.473, 19.297], [10.038, 8.088, 16.346], [4.909, 8.491, 17.153], [5.975, 2.436, 14.802], [3.936, 9.884, 16.599], [9.406, 6.343, 18.564], [4.163, 4.0, 20.829], [3.47, 10.315, 18.46]]}, "run_times": ["melt and quench of 2 cells with the learned potential PET-MAD, 64 runs (172 atoms): 2,129 to 6,232 s each on 4 vCPUs (AMD EPYC, Intel Xeon).", "r²SCAN relaxation, 128 runs (172 atoms): 163 to 1,168 s each on 16 vCPUs (AMD EPYC, Intel Xeon).", "HSE06 single point, 4 runs (172 atoms): 788 to 1,011 s each on 16 vCPUs (AMD EPYC)."]}